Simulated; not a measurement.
{"formula": "BiSCl", "space_group": "Pnma", "property": "relaxed structure and ground state", "method": {"name": "PBE0", "program": "dft", "in_general": "The crystal is relaxed with density functional theory in a plane-wave PAW code, using PBE0, a hybrid functional with a quarter of exact exchange, with spin. DFT starts from a learned potential's guess (PET-MAD or PET-OMat) where that lies near the starting structure, and from the starting structure too where the guess goes far. A few collinear magnetic orders are tried wherever a moment survives, and the relaxation keeps the starting symmetry unless such an order lowers it. All this is at 0 K, for perfectly ordered crystals, without zero-point energy, spin–orbit coupling, a Hubbard U or long-range dispersion forces. Here r²SCAN relaxes each crystal first and searches its magnetic orders. PBE0 then relaxes it again on a coarser k-mesh, and its energy is corrected to the usual mesh by the change that r²SCAN shows between the two. In HSE06, where we tested it, that leaves an error of about 2 meV per atom in an insulator, and up to 20 in a metal. Where both functionals give a crystal no moments and a gap of over 0.15 eV, and r²SCAN shows that the coarser mesh displaces its structure, that is corrected in the same way.", "caveats": ["Spin–orbit coupling, which is left out, may narrow this gap. In our tests on 266 insulators with bismuth, pooled over methods from PBE and r²SCAN to hybrids and G₀W₀, it took 0.45 eV off the gap in the median, and up to 1.7."]}, "structure": {"cell": {"a": 7.694, "b": 3.975, "c": 11.267}, "sites": [["Bi", "4c", 0.1139, 0.25, 0.1278], ["S", "4c", 0.3112, 0.25, 0.4726], ["Cl", "4c", 0.0538, 0.25, 0.725]], "relaxed_in": "PBE0", "starting_structure": "a measured one from the Crystallography Open Database", "before_relaxation": {"space_group": "Pnma", "cell": {"a": 7.751, "b": 3.995, "c": 9.992}, "sites": [["Bi", "4c", 0.1397, 0.25, 0.1323], ["S", "4c", 0.3214, 0.25, 0.4514], ["Cl", "4c", 0.0194, 0.25, 0.6927]]}}, "values": {"volume_Å3_per_atom": 28.72, "density_g_per_cm3": 5.33, "formation_energy_eV_per_atom": -0.691, "band_gap_eV": 3.4, "least_direct_gap_eV": 3.4, "magnetic_order": "none"}, "measured": ["Measured at an unlisted temperature: a = 7.751 Å, b = 3.995 Å and c = 9.992 Å (Voutsas and Rentzeperis, Zeitschrift für Kristallographie 152, 109, 1980; COD 8103601). The relaxed volume is 11.4% larger. In the measured cell, the relaxed fractional coordinates put every atom within 0.42 Å of its measured place."], "notes_on_the_results": {"notes": ["Relaxed BiSCl: space group Pnma, 12 atoms in the primitive cell, 28.72 Å³ per atom, 5.33 g/cm³", "Neighbours: Bi has 3 S (1 at 2.59 and 2 at 2.71 Å) and 4 Cl (2 at 2.89 and 2 at 3.42 Å). S has 3 Bi (1 at 2.59 and 2 at 2.71 Å). Cl has 4 Bi (2 at 2.89 and 2 at 3.42 Å, the nearest two 87° apart). The shortest Bi–Bi distance is 3.91 Å.", "The strongest bonds, judged by their lengths, form chains, and the shortest contact between those is Bi–Cl at 3.42 Å.", "Formation energy: −0.691 eV per atom, from rhombohedral Bi (space group R-3m), orthorhombic S₈ (space group Fddd) and Cl₂ molecules.", "Magnetism: no moments.", "r²SCAN had relaxed the crystal to 27.25 Å³ per atom.", "Band gap (PBE0): 3.40 eV, direct, at Γ. Spin–orbit coupling, which is left out, may narrow this gap. In our tests on 266 insulators with bismuth, pooled over methods from PBE and r²SCAN to hybrids and G₀W₀, it took 0.45 eV off the gap in the median, and up to 1.7. On this structure r²SCAN's gap is 2.27 eV, and direct."]}, "run_times": {"this_calculation": ["r²SCAN single point, 3 runs (12 atoms): from 7 s (20 k-points) to 11 s (120 k-points) on 4 vCPUs (AMD EPYC), summing to 27 s.", "r²SCAN relaxation (12 atoms, 36 k-points, 9 steps): 16 s on 4 vCPUs (AMD EPYC).", "r²SCAN relaxation (12 atoms, 120 k-points, 2 steps): 18 s on 16 vCPUs (Intel Xeon).", "PBE0 relaxation, 2 runs (12 atoms, 20 k-points): 41 s (2 steps) and 56 s (10 steps) on 16 vCPUs.", "r²SCAN single point with band energies (12 atoms, 24 k-points, bands at 70 k-points): 12 s on 16 vCPUs (AMD EPYC).", "r²SCAN single point with band energies (12 atoms, 24 k-points, bands at 9 k-points): 7 s on 4 vCPUs (AMD EPYC).", "PBE0 single point with band energies (12 atoms, 30 k-points, bands at 2 k-points): 19 s on 16 vCPUs (AMD EPYC).", "Together these used 42 vCPU-minutes."]}}